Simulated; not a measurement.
{"formula": "CoI2", "space_group": "P-3m1", "property": "relaxed structure and ground state", "method": {"name": "LAK", "program": "VASP 6.6.1", "in_general": "The crystal is relaxed with density functional theory in VASP, a plane-wave PAW code, using LAK, a meta-GGA functional, with spin. DFT starts from a learned potential's guess (PET-MAD or PET-OMat) where that lies near the starting structure, and from the starting structure too where the guess goes far. A few collinear magnetic orders are tried wherever a moment survives, and the relaxation keeps the starting symmetry unless such an order lowers it. All this is at 0 K, for perfectly ordered crystals, without zero-point energy, spin–orbit coupling, a Hubbard U or long-range dispersion forces. VASP gives the energies, forces and stresses, and our own optimiser moves the atoms and the cell, with the stress corrected for the finite cutoff.", "caveats": ["Spin–orbit coupling, which is left out, may narrow this gap. In our tests on 207 iodides, pooled over methods from PBE and r²SCAN to hybrids and G₀W₀, it took 0.2 eV off the gap in the median, and up to 0.5."]}, "values": {"volume_Å3_per_atom": 33.51, "density_g_per_cm3": 5.17, "formation_energy_eV_per_atom": -0.298, "band_gap_eV": 1.47, "least_direct_gap_eV": 1.5, "magnetic_order": "antiferromagnetic", "net_spin_moment_μB_per_formula_unit": 0.0, "largest_atomic_spin_moment_μB": 2.56}, "structure": {"cell": {"a": 4.133, "c": 6.796}, "sites": [["Co", "1a", 0, 0, 0], ["I", "2d", "1/3", "2/3", 0.2307]], "relaxed_in": "LAK", "starting_structure": "a calculated one from the Materials Project", "before_relaxation": {"space_group": "P-3m1", "cell": {"a": 3.892, "c": 6.634}, "sites": [["Co", "1a", 0, 0, 0], ["I", "2d", "1/3", "2/3", 0.2228]]}}, "measured": ["Measured at an unlisted temperature: a = 3.960 Å and c = 6.650 Å (Wyckoff, Crystal Structures, volume 1, 1963; COD 9009100). The relaxed volume is 11.3% larger. Only the cell is compared, since that entry's coordinates are uncertain."], "notes_on_the_results": {"notes": ["Relaxed CoI₂: space group P-3m1, 3 atoms in the primitive cell, 33.51 Å³ per atom, 5.17 g/cm³", "Neighbours: Co has 6 I at 2.86 Å [CoI₆ octahedron]. I has 3 Co at 2.86 Å.", "The strongest bonds, judged by their lengths, form layers, and the shortest contact between those is I–I at 4.37 Å.", "Formation energy: −0.298 eV per atom, from ferromagnetic fcc Co (space group Fm-3m; LAK puts this form 66 meV per atom lower than hcp Co) and solid I₂ (space group Cmce).", "Magnetism: antiferromagnetic, with no net moment. Spins are parallel out to 4.13 Å, and opposed in all of the Co–Co pairs at 6.80 Å and in none at 7.16 Å. The spins form alternating (001) layers, 6.8 Å apart. The moments within atomic spheres, whose radii are about 0.4 of each atom's shortest bond and so grow with it, are Co ±2.56, I ±0.15 μB.", "This is the lowest state found from nine collinear starts. On the structure relaxed from parallel spins, rougher runs with fewer k-points give the states these energies in meV per Co, by the share of Co–Co pairs that are opposed: this order (none at 4.13 Å, all at 6.81 Å and none at 7.16 Å), −4.8; none at 4.13 Å, half at 6.81 Å and none at 7.16 Å, −3.6; 1/3 at 4.13 Å, none at 6.81 Å and 2/3 at 7.16 Å, −1.2; parallel, 0. With each relaxed and with the full k-points, this state lies 5.1 meV per Co below parallel spins. The list leaves out further states, from +4.4 up.", "Band gap (LAK): 1.47 eV, indirect. The least direct gap is 1.50 eV. That is in the zone of the magnetic cell, which is twice as large as the crystal's primitive cell and folds its bands. Spin–orbit coupling, which is left out, may narrow this gap. In our tests on 207 iodides, pooled over methods from PBE and r²SCAN to hybrids and G₀W₀, it took 0.2 eV off the gap in the median, and up to 0.5."]}, "run_times": {"this_calculation": ["VASP, LAK single point, 13 runs (light settings): from 34 s (3 atoms, 75 k-points) to 21 min (12 atoms, 36 k-points, spin-polarised) on 4 vCPUs (AMD EPYC), summing to 74 min.", "VASP, LAK single point (12 atoms, 48 k-points, spin-polarised, light settings): 7.5 min on 16 vCPUs (Intel Xeon).", "The learned potential PET-OMat, finite-difference Hessian to precondition DFT's relaxation, 5 runs: from 7 s to 12 s (both of those: 3 atoms) on 4 vCPUs (AMD EPYC), summing to 48 s.", "VASP, LAK relaxation (3 atoms, 144 k-points, spin-polarised, 6 steps): 10 min on 4 vCPUs (AMD EPYC).", "VASP, LAK relaxation, 4 runs (spin-polarised): from 2.4 min (3 atoms, 243 k-points, 3 steps) to 11 min (6 atoms, 144 k-points, 4 steps) on 16 vCPUs, summing to 23 min.", "VASP, LAK single point with band energies (6 atoms, 144 k-points, bands at 110 k-points, spin-polarised): 8.3 min on 16 vCPUs (AMD EPYC).", "Together these used 16 vCPU-hours."]}}